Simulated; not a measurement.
{"formula": "VF3", "space_group": "P2_1/c", "property": "magnetic ordering temperature, exchange couplings and magnons", "method": {"name": "r²SCAN+U (U = 1 eV on V) fit to collinear orders' energies, with a classical Monte Carlo", "program": "The DFT code and UppASD 6.0.2", "known_error": "On oxides and fluorides with a U it was mostly too low, and came within a quarter of the measured ordering temperature for 7 of 9 in our first test but only 1 of 11 in a second, where it gave 0.1 to 2 times the measured one, and it was far too high for a ferromagnetic iodide."}, "notes": ["The couplings are from the energies of collinear orders, with the relaxed crystal held. 12 runs were made, in cells of up to 32 atoms. The k-meshes have 30 to 48 points.", "The Curie–Weiss temperature is much rougher than an ordering temperature, and can have the wrong sign where couplings compete.", "A coupling's neighbours are the number of such pairs that an atom of its first site has, on average.", "With the same couplings, quantum spins S would have mean-field and Curie–Weiss temperatures (S + 1)/S times as large as these classical ones.", "With a U the couplings and magnons may still be too strong. Classical spins order too low, which can hide that in the temperature.", "An element's sites are numbered as they come in the structure.", "The remaining notes are on the crystal's structure and ground state.", "In our tests on five chlorides and bromides, the gap in r²SCAN with a U was up to 1.5 eV too narrow. We have tested no fluoride, whose gap may be several eV too narrow.", "r²SCAN+U can choose the wrong magnetic order, or give one to a crystal that really has none.", "With a U, an order of the d orbitals can distort a crystal far more than it really does."], "values": {"curie_temperature_K": 50, "mean_field_temperature_K": 71, "curie_weiss_temperature_K": 71, "model_keeps_the_order": true, "magnon_bandwidth_meV": 38, "spin_wave_stiffness_meV_Å2": 40, "exchange_stiffness_pJ_per_m": 0.63, "mean_spins_with_what_they_induce_μB": {"V1": 2.0, "V2": 2.0}, "chief_couplings": [{"pair": "V1–V1", "distance_Å": 3.71, "neighbours": 4, "J_meV": 2.84}, {"pair": "V1–V1", "distance_Å": 5.14, "neighbours": 2, "J_meV": 0.41}, {"pair": "V2–V2", "distance_Å": 3.71, "neighbours": 4, "J_meV": 2.66}, {"pair": "V2–V2", "distance_Å": 5.14, "neighbours": 2, "J_meV": 0.27}, {"pair": "V1–V2", "distance_Å": 3.72, "neighbours": 2, "J_meV": 3.96}, {"pair": "V1–V2", "distance_Å": 5.25, "neighbours": 2, "J_meV": -0.34}, {"pair": "V1–V2", "distance_Å": 5.25, "neighbours": 2, "J_meV": -0.29}]}, "structure": {"cell": {"a": 7.448, "b": 5.143, "c": 5.358, "beta": 90.32}, "sites": [["V", "2a", 0, 0, 0], ["V", "2b", 0.5, 0, 0], ["F", "4e", 0.049, 0.1859, 0.302], ["F", "4e", 0.2505, 0.5999, 0.4775], ["F", "4e", 0.4489, 0.1946, 0.311]], "relaxed_in": "r²SCAN+U (U = 1 eV on V)", "starting_structure": "a calculated one from the Materials Project"}, "ground_state": {"method": "r²SCAN+U", "program": "dft", "energy_above_hull_meV_per_atom": 0, "magnetic_order": "ferromagnetic"}, "notes_on_the_results": {"notes": ["They are fitted to E = −Σ J e·e over pairs of unit vectors, so a positive J favours parallel spins. There are 7 couplings, out to 5.2 Å, which take in those of longer bonds. The fit misses the energies by 0.05 meV per spin, where those energies span 19 meV per spin.", "All of one atom's couplings add up to: V1 +18.8, V2 +17.8 meV.", "In the model this order is stable against every small turn, so no spiral, canting or other order lies lower.", "The magnons are from linear spin-wave theory without anisotropy. Their stiffness is the geometric mean of three principal values that run from 32 to 49 meV Å².", "The remaining notes are on the crystal's structure and ground state.", "The crystal's structure is within 0.1 Å of space group Pnma.", "The crystal's relaxation began in space group Pnma with 16 atoms in the primitive cell, and didn't keep that symmetry."]}, "run_times": {"this_property": ["r²SCAN+U single point, 10 runs (spin-polarised): from 8 s (16 atoms, 48 k-points) to 36 s (32 atoms, 30 k-points) on 16 vCPUs (AMD EPYC), summing to 3.1 min.", "r²SCAN+U single point, 2 runs (16 atoms, 48 k-points, spin-polarised): 26 to 41 s each on 4 vCPUs (Intel Xeon).", "UppASD, classical Heisenberg Monte Carlo temperature scan with the model's ground state and spin waves (4 spins and 24 couplings per cell, supercells of some thousands of spins): 16 s on 16 vCPUs (Intel Xeon).", "Together these used 58 vCPU-minutes."]}}